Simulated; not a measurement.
{"formula": "ZrSeS", "space_group": "P3m1", "property": "the band gap in LAK, TASK, mTASK or HLE17, semilocal stand-ins for a hybrid", "method": {"name": "a meta-GGA made for gaps, starting from the crystal as relaxed in r²SCAN+rVV10", "program": "VASP 6.6.1", "settings": {"functional": "mTASK"}, "run_in": "mTASK", "in_general": "Each meta-GGA is self-consistent on the ground state's structure and magnetic order, without spin–orbit coupling. Against measured gaps, our mean signed errors for s–p semiconductors and for insulators over 4.5 eV were: TASK +0.1 and −0.5 eV, mTASK +0.4 and +0.5, LAK −0.2 and −2.4, HLE17 −0.3 and −1.7, and r²SCAN −0.6 and −2.5. All were low for oxides with empty d shells, and TASK averaged −0.7 in oxides and fluorides. VASP gives the levels, and our own scripts find the band edges. Any check in GPAW calls Libxc through a wrapper of our own for LAK and HLE17, and makes some of its PAW files afresh.", "caveats": ["Real crystals have S and Se mixed at random. This is an ordered model, with S on one side of each layer and Se on the other."]}, "values": {"band_gap_in_mTASK_in_eV": 1.52, "excess_of_the_least_direct_gap_over_the_band_gap_in_mTASK_in_eV": 0.62}, "structure": {"cell": {"a": 3.731, "c": 6.029}, "sites": [["Zr", "1a", 0, 0, 0], ["Se", "1b", "1/3", "2/3", 0.2686], ["S", "1c", "2/3", "1/3", 0.7697]], "relaxed_in": "r²SCAN+rVV10", "starting_structure": "a calculated one from the Materials Project"}, "notes_on_the_results": {"notes": ["Band gap in mTASK, by VASP, on the structure that r²SCAN+rVV10 gave: 1.52 eV, indirect, from Γ to L. The least direct gap is 2.14 eV, at Γ.", "Band gap in r²SCAN+rVV10 itself, by our DFT code in the ground state: 0.91 eV, indirect, from Γ to L."]}, "run_times": {"this_calculation": ["VASP, mTASK ground state and band-edge search (3 atoms, 288 k-points): 52 s on 16 vCPUs (Intel Xeon)."]}}